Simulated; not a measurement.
{"property": "how strain changes a hop's barrier", "host": "β-Ga2O3", "formula": "Ga2O3", "defect": "an interstitial Ti", "symbol": "Ti_i", "method": "Plane-wave PAW DFT, in a supercell of 170 sites with one k-point away from Γ, Gaussian smearing of 0.01 eV and no symmetry, at 0 K and without vibrations, dispersion or spin–orbit coupling. The starts are the lowest form and the highest saddle of the lowest path for long-range travel that a search with elastic bands had found in r²SCAN, without strain and with an older build. r²SCAN relaxed the atoms to 0.005 eV/Å without strain, and to 0.01 at each strain of the series. The saddle, to twice those forces, came from a minimum-mode search that tested its curvature and order once but not its ends, and was mostly followed by relaxations across that mode and our own Newton steps along it. HSE06 and PBEsol each moved the atoms again, without strain. Each method has its own lattice and elastic constants, and its cutoff's middle is 570 eV in r²SCAN, 510 eV in HSE06 and 510 eV in PBEsol. Each relaxed cell was searched for lower electronic states. A strained one starts from the unstrained structure and magnetic order, so another form may come lower under strain. Dipoles come from the stress less the perfect supercell's, averaged over the defect's own symmetry. Charged formation energies have Kumagai and Oba's correction, with r²SCAN's static permittivity and its slope in the strain. Their dipoles take the band edge's own slope, in place of the program's estimated offset. A barrier is a plain difference of energies.", "known_error": "This kind missed its check against measurements. The main methods missed five measured migration volumes, all small, by 93% of their mean size on average. Only one was in a host with a gap, germanium, where r²SCAN has the right sign but over twice the size. No saddle's anisotropy was checked. A migration volume can depend on the supercell's size, mostly in oxides and Ge. In r²SCAN a larger supercell changed 13 of 77 migration volumes by over 10% and 0.5 Å³, with a median of 19% among those. Ten of them were among the 32 in oxides, and two among the five in Ge.", "definitions": "Strain and stress are positive in tension. The conventional cell's a lies along x and its b in the plane of x and y, and tensors are listed as xx, yy, zz, yz, xz and xy. The elastic dipole is minus the formation energy's slope in the strain, with the atoms' chemical potentials fixed. The relaxation volume is that energy's slope in the pressure, where 1 Å³ is 6.24 meV/GPa. It's the crystal's change of volume at a fixed number of sites. An atom's listed neighbours are only its nearest, and may leave out bonds that are over about a tenth longer. A charged defect's values depend on where its electrons go, and have the Fermi level tied to the valence band's top unless they name the conduction band. Where a strain splits either edge, dipoles and slopes take its mean. The barrier is the saddle's energy over the lowest form's, which needn't lie beside it, and leaves out the defect's formation. The migration dipole is the saddle's less the mean over the lowest form's orientations, and a positive migration volume means that pressure raises the barrier. Under biaxial strain the crystal is a film on the named plane with a free face, and under uniaxial stress a bar along the named direction with free sides, both by linear elasticity.", "notes": ["Another form lay within 0.15 eV of the lowest, and could fall below it under strain.", "This charge needn't be the stable one at a given Fermi level.", "The series changes the barrier by more than the margin at which the search met another saddle on this path. No such rival was strained, so at the larger strains this needn't be the barrier to travel.", "Without strain, one such path runs only along one line, or any equivalent one, and the search found none as low that spreads further."], "host_crystal": {"space_group": "C2/m", "a_b_c_Å": {"r²SCAN": [12.256, 3.04, 5.809], "HSE06": [12.279, 3.042, 5.808], "PBEsol": [12.279, 3.047, 5.81]}, "β_in_r²SCAN_degrees": 103.8, "volume_per_atom_Å3": {"r²SCAN": 10.51, "HSE06": 10.53, "PBEsol": 10.56}, "bulk_modulus_GPa": {"r²SCAN": 181, "HSE06": 181, "PBEsol": 168}, "elastic_constants_in_r²SCAN_GPa": {"C11": 243, "C12": 126, "C13": 138, "C15": -20, "C22": 355, "C23": 84, "C25": 13, "C33": 355, "C35": 9, "C44": 55, "C46": 19, "C55": 74, "C66": 99}, "band_gap_eV": {"r²SCAN": 3.02, "HSE06": 4.19, "PBEsol": 2.23}, "gap_under_pressure_meV_per_GPa": {"r²SCAN": 45.0, "HSE06": 46.3, "PBEsol": 45.6}}, "lowest_form": {"charge": 4, "net_spin_μB": 0, "structure_in_r²SCAN": {"point_group_within_0.1_Å": "m", "in_words": "One Ti lies between the sites, with 3 O at 1.82 to 1.85 Å and 3 O at 2.10 to 2.12 Å. One Ga lies between the sites, with 4 O at 1.75 to 1.93 Å. One Ga lies between the sites, with 3 O at 1.79 to 1.90 Å, 1 O at 2.06 Å and 1 Ga at 2.54 Å. A site of Ga, which in the perfect crystal has 4 neighbours at a mean 1.84 Å, is empty, with 4 O at 1.75 to 1.91 Å from its middle. A site of Ga, which in the perfect crystal has 4 neighbours at a mean 1.84 Å, is empty, with 2 O at 1.73 Å and 2 O at 1.92 to 1.94 Å from its middle. The host's other largest moves are Ga by 0.51 Å and Ga by 0.30 Å.", "nearest_atoms_Å": ["Ga 0.12 -0.01 2.54", "Ga -1.71 0.00 -2.20", "Ti 0.70 0.01 -0.27", "O 0.18 -1.39 1.24", "O 0.17 1.38 1.25", "O -0.64 0.00 -3.57", "O -1.40 0.00 -0.38", "O 1.63 0.00 3.51", "O 2.45 0.01 0.22", "O 0.81 -1.47 -1.37", "O 0.80 1.49 -1.37", "O -3.08 1.35 -2.25", "O -3.08 -1.35 -2.25", "O -1.91 0.00 2.17", "Ga -1.92 0.00 4.06", "Ga -3.94 0.01 -0.87"]}, "Bader_charges_and_volumes_in_r²SCAN": "Ti +2.31 e and 6.8 Å³; Ga +1.90 e and 8.4 Å³; Ga +1.96 e and 7.1 Å³; the perfect host's Ga +1.99 e and 7.7 Å³; the perfect host's O -1.33 e and 12.4 Å³", "elastic_dipole_eV": {"r²SCAN": [18.4, 1.5, 28.8, 0.0, -0.8, 0.0], "HSE06": [19.6, 1.2, 28.8, 0.0, -0.3, 0.0], "PBEsol": [16.4, 1.1, 27.3, 0.0, -0.7, 0.0]}, "relaxation_volume_Å3": {"r²SCAN": 14.5, "HSE06": 14.9, "PBEsol": 14.2}, "relaxation_volume_with_the_Fermi_level_at_the_conduction_band_Å3": {"r²SCAN": 43.3, "HSE06": 44.6, "PBEsol": 43.5}}, "saddle": {"charge": 4, "net_spin_μB": 0, "structure_in_r²SCAN": {"point_group_within_0.1_Å": "m", "in_words": "One Ti has 3 O at 1.80 to 1.88 Å, 1 O at 2.08 Å and 1 O at 2.29 Å, and lies 0.75 Å from a site of Ga, which in the perfect crystal has 4 neighbours at a mean 1.84 Å. One Ga lies between the sites, with 4 O at 1.81 to 1.89 Å. One Ga lies between the sites, with 3 O at 1.77 to 1.84 Å and 1 O at 2.00 Å. A site of Ga, which in the perfect crystal has 6 neighbours at a mean 2.00 Å, is empty, with 6 O at 2.00 to 2.21 Å from its middle. The host's other largest moves are O by 0.38 Å and O by 0.37 Å.", "nearest_atoms_Å": ["Ga -1.99 -0.01 0.92", "Ti 2.79 0.01 -0.07", "Ga 0.25 0.01 -0.98", "O -3.15 -0.01 -0.41", "O 3.28 -1.71 -0.27", "O -0.73 1.53 -1.15", "O 3.29 1.74 -0.25", "O -0.71 -1.52 -1.14", "O -1.26 -1.56 1.59", "O -1.26 1.55 1.58", "O 1.85 0.01 -1.92", "O 1.08 0.01 0.71", "O -3.34 -0.01 2.39", "O 4.61 0.01 1.33"]}, "Bader_charges_and_volumes_in_r²SCAN": "Ti +2.29 e and 7.4 Å³; Ga +1.89 e and 8.3 Å³; Ga +1.92 e and 8.1 Å³", "elastic_dipole_eV": {"r²SCAN": [15.0, 21.9, 21.9, 0.0, 3.8, 0.0], "HSE06": [16.6, 22.4, 22.0, 0.0, 4.4, 0.0], "PBEsol": [13.0, 20.0, 20.4, 0.0, 3.5, 0.0]}, "relaxation_volume_Å3": {"r²SCAN": 16.8, "HSE06": 17.6, "PBEsol": 16.2}, "relaxation_volume_with_the_Fermi_level_at_the_conduction_band_Å3": {"r²SCAN": 45.7, "HSE06": 47.2, "PBEsol": 45.5}}, "hop": {"largest_moves_between_its_ends": "Ti by (-0.4, 0.0, 1.9) Å", "barrier_eV": {"r²SCAN": 0.82, "HSE06": 0.84, "PBEsol": 0.86}, "migration_dipole_eV": {"r²SCAN": [-3.4, 20.3, -7.0, 0.0, 4.6, 0.0], "HSE06": [-3.1, 21.2, -6.7, 0.0, 4.7, 0.0], "PBEsol": [-3.4, 18.8, -6.9, 0.0, 4.2, 0.0]}, "migration_volume_Å3": {"r²SCAN": 2.3, "HSE06": 2.7, "PBEsol": 2.0}, "slopes_of_the_barrier": {"meV_per_%_of_biaxial_strain": {"(0 0 1)": {"r²SCAN": -220, "HSE06": -228, "PBEsol": -205}}, "meV_per_%_of_strain_under_uniaxial_stress": {"[1 0 0]": {"r²SCAN": 54, "HSE06": 56, "PBEsol": 50}}}, "classical_rates_with_an_assumed_prefactor_of_1e13_per_s": {"at_400_°C": {"log10_of_hops_per_s": {"r²SCAN": 6.9, "HSE06": 6.7, "PBEsol": 6.6}, "factor_at_1_GPa_of_pressure": {"r²SCAN": 0.78, "HSE06": 0.75, "PBEsol": 0.81}, "range_of_the_methods_in_decades": 0.3}, "at_1000_°C": {"log10_of_hops_per_s": {"r²SCAN": 9.8, "HSE06": 9.7, "PBEsol": 9.6}, "factor_at_1_GPa_of_pressure": {"r²SCAN": 0.88, "HSE06": 0.86, "PBEsol": 0.89}, "range_of_the_methods_in_decades": 0.2}}}, "agreement_of_the_methods": "Each of the defect's volumes and slopes has 3 methods. Of the 7 that aren't close to zero, they agree on every sign, and their range is a median 8% of the largest size.", "series_in_r²SCAN": {"hydrostatic_pressure": {"volume_change_%": [-1.5, 0.0, 1.5], "pressure_GPa": [2.8, 0.0, -2.63], "lowest_form": {"mean_distance_from_Ti_to_its_3_nearest_O_Å": [1.837, 1.84, 1.844]}, "saddle": {"mean_distance_from_Ti_to_its_3_nearest_O_Å": [1.824, 1.827, 1.83]}, "barrier_eV": [0.855, 0.817, 0.777]}, "biaxial_strain_on_(0 0 1)": {"strain_%": [-2.0, -1.0, 0.0, 1.0, 2.0], "stress_GPa": [-6.97, -3.54, 0.0, 3.55, 7.05], "volume_change_per_unit_strain": 1.37, "lowest_form": {"mean_distance_from_Ti_to_its_3_nearest_O_Å": [1.836, 1.838, 1.84, 1.844, 1.848]}, "saddle": {"mean_distance_from_Ti_to_its_3_nearest_O_Å": [1.819, 1.822, 1.827, 1.833, 1.84]}, "barrier_eV": [1.288, 1.044, 0.817, 0.603, 0.402]}, "uniaxial_stress_along_[1 0 0]": {"strain_%": [-1.0, 0.0, 1.0], "stress_GPa": [-1.54, 0.0, 1.56], "volume_change_per_unit_strain": 0.38, "lowest_form": {"mean_distance_from_Ti_to_its_3_nearest_O_Å": [1.84, 1.84, 1.841]}, "saddle": {"mean_distance_from_Ti_to_its_3_nearest_O_Å": [1.829, 1.827, 1.826]}, "barrier_eV": [0.762, 0.817, 0.87]}}, "run_times": ["r²SCAN relaxation and search for lower states of the perfect supercell, in the DFT code (170 atoms): 139 s on 8 vCPUs (AMD EPYC).", "r²SCAN relaxation and search for lower states, in the DFT code (171 atoms): 314 s on 8 vCPUs (AMD EPYC).", "r²SCAN relaxations and searches for lower states under strain of the perfect supercell, in the DFT code, 3 runs (170 atoms): 254 to 506 s each on 8 vCPUs (AMD EPYC).", "r²SCAN relaxations and searches for lower states under strain, in the DFT code (171 atoms): 2,215 s on 8 vCPUs (AMD EPYC).", "r²SCAN saddle search and search for lower states, in the DFT code (171 atoms): 959 s on 8 vCPUs (AMD EPYC).", "r²SCAN saddle searches and searches for lower states under strain, in the DFT code (171 atoms): 1,615 s on 8 vCPUs (AMD EPYC).", "HSE06 relaxation and search for lower states of the perfect supercell, in the DFT code (170 atoms): 29 s on one H200.", "HSE06 relaxation and search for lower states, in the DFT code (171 atoms): 38 s on one H200.", "HSE06 saddle search and search for lower states, in the DFT code (171 atoms): 54 s on one H200.", "PBEsol relaxation and search for lower states of the perfect supercell, in the DFT code (170 atoms): 99 s on 8 vCPUs (AMD EPYC).", "PBEsol relaxation and search for lower states, in the DFT code (171 atoms): 98 s on 8 vCPUs (AMD EPYC).", "PBEsol saddle search and search for lower states, in the DFT code (171 atoms): 201 s on 8 vCPUs (AMD EPYC)."]}